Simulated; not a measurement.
{"formula": "K4IBr2Cl", "space_group": "Imma", "property": "electric field gradients and quadrupole couplings", "method": {"name": "r²SCAN+rVV10", "program": "dft", "known_error": "In our tests on 74 crystals, 83 quadrupole couplings of various elements lay typically 10% from the measured ones, and within 25% four times in five, though small ones can be far off."}, "notes": ["The gradients are for atoms at rest. Vzz is the tensor's principal value of largest size. A coupling is the size of eQVzz/h, for the isotope's tabulated quadrupole moment Q (Stone, IAEA, INDC(NDS)-0833, 2021). A site's number counts its element's sites in the structure's order.", "Spin–orbit coupling is left out, which can move the gradients at and beside I. In our tests it moved some heavy elements' by next to nothing, and Bi's in Bi₂Se₃ by over half.", "The remaining notes are on the crystal's structure and ground state.", "The gap of a halide in r²SCAN+rVV10 is typically 25 to 35% too narrow, by our tests.", "With spin–orbit coupling a gap in r²SCAN+rVV10 is usually too narrow, so it needn't be nearer the real one than the gap without."], "values": {"sites": {"K1": {"Vzz_1e21_V_per_m2": 0.41, "asymmetry": 0.21, "isotope": "39K", "quadrupole_coupling_size_MHz": 0.599, "highest_NQR_line_MHz": 0.302}, "K2": {"Vzz_1e21_V_per_m2": -0.41, "asymmetry": 0.11, "isotope": "39K", "quadrupole_coupling_size_MHz": 0.595, "highest_NQR_line_MHz": 0.298}, "I": {"Vzz_1e21_V_per_m2": -2.35, "asymmetry": 0.25, "isotope": "127I", "quadrupole_coupling_size_MHz": 39.1, "highest_NQR_line_MHz": 11.6}, "Br1": {"Vzz_1e21_V_per_m2": -1.7, "asymmetry": 0.28, "isotope": "79Br", "quadrupole_coupling_size_MHz": 12.7, "highest_NQR_line_MHz": 6.42}, "Br2": {"Vzz_1e21_V_per_m2": 1.43, "asymmetry": 0.37, "isotope": "79Br", "quadrupole_coupling_size_MHz": 10.7, "highest_NQR_line_MHz": 5.48}, "Cl": {"Vzz_1e21_V_per_m2": 0.76, "asymmetry": 0.31, "Vzz_axis": "at 51° to its shortest bond (to K)", "isotope": "35Cl", "quadrupole_coupling_size_MHz": 1.51, "highest_NQR_line_MHz": 0.765}}}, "structure": {"cell": {"a": 9.333, "b": 9.329, "c": 13.196}, "sites": [["K", "8h", 0, 0.0123, 0.7455], ["K", "8i", 0.2421, 0.25, 0.5058], ["I", "4c", 0.25, 0.25, 0.25], ["Br", "4a", 0, 0, 0], ["Br", "4d", 0.25, 0.25, 0.75], ["Cl", "4b", 0, 0, 0.5]], "relaxed_in": "r²SCAN+rVV10", "starting_structure": "a calculated one from the Alexandria database"}, "ground_state": {"method": "r²SCAN+rVV10", "program": "dft", "energy_above_hull_meV_per_atom": 20, "magnetic_order": "none"}, "notes_on_the_results": {"notes": ["By Löwdin's projections, Cl's p orbital along the axis of Vzz holds 1.93 electrons, and the two across it 1.94 each on average. These counts move charge from anions to cations, so they compare only between sites with like neighbours, and to about 0.03 electron. In our tests an imbalance of under 0.2 electron followed the gradient poorly."]}, "run_times": {"this_property": ["r²SCAN+rVV10 single point with electric field gradients (16 atoms, 72 k-points): 6 s on 16 vCPUs (AMD EPYC).", "r²SCAN+rVV10 single point (16 atoms, 72 k-points): 18 s on 16 vCPUs (Intel Xeon).", "Together these used 6.4 vCPU-minutes."]}}